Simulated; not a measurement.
{"formula": "Mn2Co2IrPtGa2", "space_group": "P-4m2", "property": "electric field gradients and quadrupole couplings", "method": {"name": "r²SCAN", "program": "dft", "known_error": "These runs use the DFT code's usual PAW data, as the ground state did."}, "notes": ["The gradients are for atoms at rest. Vzz is the tensor's principal value of largest size. A coupling is the size of eQVzz/h, for the isotope's tabulated quadrupole moment Q (Stone, IAEA, INDC(NDS)-0833, 2021). A site's number counts its element's sites in the structure's order.", "Spin–orbit coupling is left out, which can move the gradients at and beside Ir and Pt. In our tests it moved some heavy elements' by next to nothing, and Bi's in Bi₂Se₃ by over half.", "We haven't compared a gradient at Pt with measurement, so the known error doesn't cover it.", "The gradients are those of the magnetic state, whose order, uneven filling of the orbitals or slight distortion can give a site a gradient or an asymmetry that the structure's symmetry forbids. Where it makes a site's atoms differ, the largest is given. An NQR line leaves out the hyperfine field of that order, which would split it.", "The remaining notes are on the crystal's structure and ground state.", "r²SCAN can give a metal moments that are too large, or that the real one lacks, and can choose the wrong order."], "caution": "Some of these results are doubtful; see the notes after them.", "values": {"sites": {"Mn": {"Vzz_1e21_V_per_m2": -0.61, "asymmetry": 0.9, "isotope": "55Mn", "quadrupole_coupling_size_MHz": 4.88, "highest_NQR_line_MHz": 1.31}, "Co1": {"Vzz_1e21_V_per_m2": 1.37, "asymmetry": 0.0, "isotope": "59Co", "quadrupole_coupling_size_MHz": 13.9, "highest_NQR_line_MHz": 2.99}, "Co2": {"Vzz_1e21_V_per_m2": -1.73, "asymmetry": 0.0, "isotope": "59Co", "quadrupole_coupling_size_MHz": 17.6, "highest_NQR_line_MHz": 3.77}, "Ir": {"Vzz_1e21_V_per_m2": -0.81, "asymmetry": 0.0, "Vzz_axis": "along c", "isotope": "191Ir", "quadrupole_coupling_size_MHz": 16.1, "highest_NQR_line_MHz": 8.03}, "Pt": {"Vzz_1e21_V_per_m2": 1.06, "asymmetry": 0.0}, "Ga": {"Vzz_1e21_V_per_m2": -1.56, "asymmetry": 0.9, "isotope": "69Ga", "quadrupole_coupling_size_MHz": 6.45, "highest_NQR_line_MHz": 3.64}}}, "structure": {"cell": {"a": 4.207, "c": 5.925}, "sites": [["Mn", "2g", 0, 0.5, 0.2464], ["Co", "1a", 0, 0, 0], ["Co", "1c", 0.5, 0.5, 0.5], ["Ir", "1b", 0.5, 0.5, 0], ["Pt", "1d", 0, 0, 0.5], ["Ga", "2g", 0, 0.5, 0.7534]], "relaxed_in": "r²SCAN", "starting_structure": "a calculated one from the Open Quantum Materials Database"}, "ground_state": {"method": "r²SCAN", "program": "dft", "energy_above_hull_meV_per_atom": 0, "magnetic_order": "ferromagnetic"}, "notes_on_the_results": {"notes": ["By Löwdin's projections in the DFT code, Ir's d orbitals hold 8.16 electrons, and dxy + dx²−y² − (dxz + dyz)/2 − dz² is +0.01, with z along the axis of Vzz. These counts move charge from anions to cations, so they compare only between sites with like neighbours, and to about 0.03 electron. A positive imbalance makes Vzz more positive, but uneven p orbitals, which aren't counted, often outweigh it.", "The gradient at Pt is what is left of large parts that cancel.", "The gradient at Ir is less sure than the known error says.", "At Mn, Co1, Co2, Pt and Ga, a coarser mesh of k-points may change the gradient by up to a quarter, or by 0.04 × 10²¹ V/m² where it is small.", "Where the asymmetry is near 1, Vzz's sign and axis say little."]}, "run_times": {"this_property": ["r²SCAN single point with electric field gradients (8 atoms, 3,872 k-points, spin-polarised): 55 s on 16 vCPUs (Intel Xeon).", "r²SCAN single point with electric field gradients on a coarser k-mesh as a check (8 atoms, 1,694 k-points, spin-polarised): 5.8 min on 4 vCPUs (Intel Xeon).", "r²SCAN single point (8 atoms, 810 k-points, spin-polarised): 2.4 min on 4 vCPUs (AMD EPYC).", "Together these used 48 vCPU-minutes."]}}